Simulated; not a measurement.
{"formula": "BiSb3O9", "space_group": "P2_1/m", "property": "point defect", "of": {"defect": "F on O's site", "site": ["O", "2e", 0.1052, 0.25, 0.9909]}, "method": {"name": "HSE06 supercell at one k-point, with the atoms held where r²SCAN left them after a search in PBEsol, and corrected for its size", "program": "VASP 6.6.1, with our DFT code for the band gap and the permittivities, and pydefect 0.10.1 for the correction"}, "notes": ["Only the nearest neighbours are listed, so longer bonds may be left out.", "In such a compound of Bi, HSE06's gap may be too wide as well as too narrow, and the levels' depths err with it."], "caution": "Some of these results are doubtful; see the notes after them.", "values": {"host_band_gap_eV": 3.68, "stable_charges": [1, 0], "further_charges_may_be_stable": true, "transition_levels": [{"charges": "+1/0", "above_valence_band_eV": null, "below_conduction_band_eV": null}]}, "structure": {"cell": {"a": 5.456, "b": 7.516, "c": 8.077, "beta": 93.85}, "sites": [["Bi", "2e", 0.0461, 0.25, 0.4316], ["Sb", "2a", 0, 0, 0], ["Sb", "4f", 0.4704, 0.0052, 0.6993], ["O", "2e", 0.1052, 0.25, 0.9909], ["O", "2e", 0.3519, 0.25, 0.6628], ["O", "2e", 0.4204, 0.25, 0.3072], ["O", "4f", 0.1514, 0.5555, 0.7826], ["O", "4f", 0.272, 0.5352, 0.4717], ["O", "4f", 0.3161, 0.5615, 0.1155]], "relaxed_in": "r²SCAN", "starting_structure": "a calculated one from the Alexandria database"}, "ground_state": {"method": "r²SCAN", "program": "our DFT code", "energy_above_hull_meV_per_atom": 2, "magnetic_order": "none"}, "notes_on_the_results": {"notes": ["Charges from +1 to −1 were calculated, in a supercell of 104 atoms whose images lie 11.0 Å apart. There, at one mean-value k-point, away from Γ, VASP relaxed eleven defect structures with PBEsol, and then, with r²SCAN, the best at each charge that the defect held. A relaxation stops, often at its first step in the second functional, once it is predicted to gain under 4 meV more in the first or 8 meV in the second, and that gain is counted. One that runs out of steps may have up to 50 meV left. The size correction (after Kumagai and Oba) uses a static permittivity of 15 to 25 by axis. Of three sites it is on the one that is lowest at a charge of +1, by 1.04 and 1.11 eV in PBEsol. Its other charges were started only there, and on another site its levels may differ. Of the six sites that O has, only three were calculated.", "VASP then ran HSE06 on three of the defect's structures and on the perfect cell, with the atoms held. Those are the states that were stable in r²SCAN or might become so, and the hybrid hasn't tested any other charge. The valence-band top is the perfect cell's highest level, moved by r²SCAN's step from its k-point to the true top, and the gap of 3.7 eV is HSE06's by our DFT code. These values leave out spin–orbit coupling, which narrows the ground state's gap by 0.05 eV.", "As the Fermi level rises through the gap, the defect's charge goes from +1 to 0. (+1/0) isn't settled: at a charge of 0, the study in r²SCAN, with self-interaction taken out, traps its electron, and the hybrid binds it less than that study does, and by under 0.6 eV if at all, on a structure from that study. It isn't known whether the defect can turn negative.", "Counting from the valence-band top, the study from r²SCAN's energies, in the same gap, has (+1/0) at 3.22 eV. That study's energy at a charge of 0 isn't plain r²SCAN's, whose self-interaction tends to spread a carrier. The trapped electron's energy is taken from its orbital, as calculated in the same structure without that carrier. Not all of that study's levels are settled.", "At a charge of +1, it has 2 Sb at 2.11 Å, where O had 2 Sb at 1.97 Å.", "With self-interaction taken out, the study in r²SCAN traps an electron 0.46 eV from the conduction-band bottom, at a charge of 0. Methods can differ by half an eV or more on such a carrier, even on one structure.", "At a charge of −1 the extra electrons spread widely from each of the search's usual starting structures that settled in PBEsol, whose conduction band lies too low. So three distorted starting structures were relaxed again at a k-point where that band lies 0.18 eV higher. The lowest structure that kept those electrons localised gave no such state back at the usual k-point, with its atoms held. A DX centre isn't ruled out.", "These further numbers aren't settled. A state at a charge of 0 isn't counted, since a carrier is bound less than in r²SCAN with its self-interaction taken out. If it is counted, then by HSE06's own states, at +1 and 0, (+1/0) lies 0.17 eV below the conduction-band bottom.", "No starting structure put a second electron into the first one's distortion, so a state with two may lie lower than any here, which would deepen its level or add one.", "The remaining notes are on the crystal's structure and ground state.", "Without spin–orbit coupling, a wide gap in r²SCAN of an oxide of Bi is typically within about 10% of the measured edge of absorption."], "on_the_method": {"known_error": "Twenty donors' levels were 0.13 eV from measured ones on average, but the eight deeper than 0.1 eV were 0.3 off and the worst 1.2."}}, "run_times": {"this_property": ["Our DFT code, HSE06 single point with band energies (26 atoms, 36 k-points, bands at 3 k-points): 3.5 min on 16 vCPUs (AMD EPYC).", "Our DFT code, r²SCAN single point with band energies (26 atoms, 72 k-points, bands at 4 k-points): 11 s on 16 vCPUs (AMD EPYC).", "Our DFT code, r²SCAN DFPT Γ-point phonons, permittivity and Born charges with their ground state (26 atoms, 48 k-points, further k-points of its own for the field's response): 89 s on 16 vCPUs (AMD EPYC).", "pydefect, finite-size charge corrections, 16 runs: 2 to 4 s each on 4 vCPUs, summing to 40 s.", "Its runs, timed or not, include those on the perfect crystal, and the semilocal search for the defect's structures."]}}